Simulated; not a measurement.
{"formula": "Sr(NH2)2", "space_group": "I4_1/amd", "property": "refractive index and optical absorption", "method": {"name": "r²SCAN by independent particles, moved to HSE06's gap, without excitons, local fields, phonons or spin–orbit coupling", "program": "dft", "known_error": "In our tests on 54 crystals with direct gaps over 1.2 eV, it missed the refractive index measured below the gap by 3% on average, while Abbe numbers were about a quarter too high, and absorption near the edge was often only half the measured."}, "notes": ["The onsets share the error of HSE06's gap. In our tests on 150 semiconductors to which it gave 1 to 4 eV, HSE06 missed the measured gap by 0.3 eV on average, and was up to about 1 eV too narrow in ionic ones.", "The remaining notes are on the crystal's structure and ground state.", "The gap in r²SCAN is typically 20 to 30% too narrow, by our tests."], "structure": {"origin_choice": 2, "cell": {"a": 5.454, "c": 11.074}, "sites": [["Sr", "4a", 0, 0.75, 0.125], ["N", "8e", 0, 0.25, 0.1113], ["H", "16h", 0, 0.1028, 0.5815]], "relaxed_in": "r²SCAN", "starting_structure": "a measured one, of the deuterated compound, from the Crystallography Open Database"}, "values": {"refractive_index_at_long_wavelengths": 1.61, "electronic_permittivity": 2.6, "refractive_index_at_589_nm": 1.64, "refractive_index_at_589_nm_by_polarisation": {"across c": 1.63, "along c": 1.65}, "birefringence_at_long_wavelengths": 0.018, "birefringence_at_589_nm": 0.018, "abbe_number": 36, "onset_of_direct_absorption_at_1_per_μm_eV": 3.93, "onset_above_band_gap_eV": 0.17, "onset_of_direct_absorption_at_10_per_μm_eV": 6.1, "direct_absorption_at_589_nm_per_μm": 0, "efficiency_of_an_ideal_solar_cell_0.5_μm_thick_by_direct_absorption_percent": 0.1}, "ground_state": {"method": "r²SCAN", "program": "dft", "energy_above_hull_meV_per_atom": 0, "magnetic_order": "none"}, "notes_on_the_results": {"notes": ["Every transition is moved up by 0.97 eV, which makes the least direct gap 3.89 eV, as in HSE06. The band gap in HSE06 is 3.75 eV, and without phonons nothing is absorbed between the two.", "The transition across r²SCAN's least direct gap, at Γ, is allowed: its Kane energy 2|p|²/m is 1.32 eV, as a mean over polarisations (2.0 across c and 0.00 along c). That is summed over the 2 transitions within about 0.03 eV of the lowest.", "Some polarisation reaches 1 per μm at 3.91 eV, and at 5.53 eV all of them do, a spread of 1.62 eV. By axis, it is first reached at 3.91 eV across c and 5.53 eV along c.", "Up to 11 eV, the mean ε₂, smoothed, has peaks of 2.1 at 8.5 eV and 2.9 at 9.8 eV."]}, "run_times": {"this_property": ["HSE06 single point with band energies (14 atoms, 75 k-points, bands at 3 k-points): 11 s on 16 vCPUs (AMD EPYC).", "r²SCAN single point with independent-particle optics, 2 runs (14 atoms, 5×5×5 k-mesh): 5 s (1 k-point for the optics, 32 empty bands) and 29 s (49 empty bands) on 4 vCPUs (AMD EPYC).", "Together these used 5.2 vCPU-minutes."]}}